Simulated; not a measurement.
{"formula": "Rb2KInF6", "space_group": "P2_1/c", "property": "electric field gradients and quadrupole couplings", "method": {"name": "r²SCAN", "program": "dft", "known_error": "In our tests on 74 crystals, 83 quadrupole couplings of various elements lay typically 10% from the measured ones, and within 25% four times in five, though small ones can be far off."}, "notes": ["The gradients are for atoms at rest. Vzz is the tensor's principal value of largest size. A coupling is the size of eQVzz/h, for the isotope's tabulated quadrupole moment Q (Stone, IAEA, INDC(NDS)-0833, 2021). A site's number counts its element's sites in the structure's order.", "Spin–orbit coupling is left out, which can move the gradients at and beside In. In our tests it moved some heavy elements' by next to nothing, and Bi's in Bi₂Se₃ by over half.", "The remaining notes are on the crystal's structure and ground state.", "The gap of a halide in r²SCAN is typically 25 to 35% too narrow, by our tests."], "structure": {"cell": {"a": 6.389, "b": 6.48, "c": 11.075, "beta": 125.08}, "sites": [["Rb", "4e", 0.259, 0.0378, 0.75], ["K", "2a", 0, 0, 0], ["In", "2d", 0.5, 0, 0.5], ["F", "4e", 0.2035, 0.0247, 0.2772], ["F", "4e", 0.2754, 0.6875, 0.0354], ["F", "4e", 0.3599, 0.2404, 0.0432]], "relaxed_in": "r²SCAN", "starting_structure": "a measured one from the Crystallography Open Database"}, "values": {"sites": {"Rb": {"Vzz_1e21_V_per_m2": -2.23, "asymmetry": 0.36, "isotope": "87Rb", "quadrupole_coupling_size_MHz": 7.2, "highest_NQR_line_MHz": 3.68}, "K": {"Vzz_1e21_V_per_m2": 0.33, "asymmetry": 0.62, "isotope": "39K", "quadrupole_coupling_size_MHz": 0.487, "highest_NQR_line_MHz": 0.259}, "In": {"Vzz_1e21_V_per_m2": 0.53, "asymmetry": 0.76, "Vzz_axis": "at 63° to its shortest bond (to F)", "isotope": "115In", "quadrupole_coupling_size_MHz": 9.91, "highest_NQR_line_MHz": 1.57}, "F1": {"Vzz_1e21_V_per_m2": 6.74, "asymmetry": 0.02}, "F2": {"Vzz_1e21_V_per_m2": 6.64, "asymmetry": 0.09}, "F3": {"Vzz_1e21_V_per_m2": 6.69, "asymmetry": 0.1}}}, "ground_state": {"method": "r²SCAN", "program": "dft", "energy_above_hull_meV_per_atom": 0, "magnetic_order": "none"}, "notes_on_the_results": {"notes": ["By Löwdin's projections, In's p orbital along the axis of Vzz holds 0.34 electrons, and the two across it 0.35 each on average. These counts move charge from anions to cations, so they compare only between sites with like neighbours, and to about 0.03 electron. In our tests an imbalance of under 0.2 electron followed the gradient poorly."]}, "run_times": {"this_property": ["r²SCAN single point with electric field gradients (20 atoms, 96 k-points): 9 s on 16 vCPUs (AMD EPYC).", "r²SCAN single point (20 atoms, 96 k-points): 12 s on 16 vCPUs (AMD EPYC).", "Together these used 5.6 vCPU-minutes."]}}